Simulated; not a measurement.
{"material": "MgLa on AlN(0001)", "family": "contacts to nitride semiconductors", "design": {"semiconductor": "AlN", "face": "(0001)", "contact": "MgLa"}, "name": "MgLa on AlN(0001)", "semiconductor": "AlN", "semiconductor_face": "(0001)", "contact": "MgLa", "contact_structure": "relaxed from COD 1523871", "contact_space_group": "Pm-3m", "spin": "none, so any magnetic order is left out", "terminating_element": null, "segregated_element": null, "method": "Periodic cells of alternating semiconductor and contact, each with two interfaces and its own orientation of the contact, which takes the strain. The learned potential PET-MAD chose each cell's endings and arrangement. Our DFT code then relaxed all but the semiconductor's middle in r²SCAN (PAW, 480 eV). A barrier joins r²SCAN's Fermi level to the bulk's HSE06 band edges through the electrostatic potential in that middle, with spin–orbit coupling in the valence edge. It is the named face's, and the interface energy is the mean of that face's and the opposite one's. The interface energy is against the bulk semiconductor and the strained contact, whose strain energy is the learned potential's, at the chemical potentials given, which are in the middle of any range that is left free, and against the pure element for any added atoms. That with no reservoir has each cell at the potentials that favour it least, of those that the two crystals allow. A relaxation has settled once its forces are under 0.12 eV/Å and the next step promises under 0.03 eV, or once they are under 0.35 eV/Å and two steps have gained under 0.03 eV.", "check_against_measurements": {"summary": "This method failed its comparison with measurements on such contacts. Against published electron barriers of 13 contacts on GaN and AlN, it was 1.16 eV off (root mean square), though studies of n-type and p-type layers differ by more than that among themselves. Within one study, the difference between two contacts was 1.00 eV off, which is worse than the 0.42 eV of predicting none. AlGaN₂, BN, most compounds and interface energies are unchecked. That comparison came before the search was made to favour stoichiometric faces, and a rerun of most of its cases was still worse than predicting none. The calculated gaps of GaN and AlN are 3.15 and 5.61 eV, against a measured 3.43 (Liu et al., MRS Proceedings) and 6.02 (Physical Review B 82, 075208, 2010). So these values are this method's, and aren't known to be a real contact's.", "properties": {}}, "notes": ["on this polar face the barrier is rough, as the potential's slope in the semiconductor's middle is followed in a straight line to the face", "every interface is clean and at 0 K; the search lets the outer 3 to 4 Å of each crystal mix, which for a reactive metal can take up most or all of the contact, as that may be only 11 Å thick", "the search is short and can miss the lowest arrangement, and the barriers have no image lowering or band bending", "the k-mesh is shifted to leave out the zone's centre, so states at a band's very edge aren't sampled; a negative barrier means that the Fermi level lies in the band, and its size is rough", "VASP supplied the band edges' small steps from the k-mesh to the true extrema, and the spin–orbit shift", "in choosing the cells, any more or less N than a stoichiometric face has was priced at whichever end of the semiconductor's range of chemical potentials favours it least", "the search could add or remove outer atoms, so the element that meets the contact needn't be the one that usually ends this face"], "electron_barrier_eV": 2.47, "hole_barrier_eV": 3.14, "hse06_band_gap_eV": 5.61, "interface_energy_J_per_m2": 1.3, "interface_energy_with_no_reservoir_J_per_m2": 1.38, "values_are": "means over the cells", "cells_without_a_result": 0, "barrier_standard_error_eV": 0.16, "barrier_standard_error_is": "from the 0.27 eV by which such a contact's cells usually scatter", "chemical_potentials_against_the_elements_eV": {"Al": -1.63, "N": -1.63, "Mg": -0.13, "La": -0.13}, "cells": [{"contact_face": "(100)", "contact_strains_percent": [-0.7, -4.4], "area_angstrom2": 75.2, "formula": "Al82La20Mg15N82", "electron_barrier_eV": 2.26, "hole_barrier_eV": 3.35, "interface_energy_J_per_m2": 1.31, "rough_electron_barrier_at_the_opposite_face_eV": 2.5, "k_mesh": [6, 2, 1], "largest_force_eV_per_angstrom": 0.106, "relaxation_settled": true, "thickest_mixed_layer_angstrom": 0.0, "contact_atoms": 35, "contact_atoms_over_3.6_angstrom_from_the_semiconductors": 23, "structure_from_the_learned_potential": {"lattice_angstrom": [[0.0, 5.38, 0.0], [-13.977, -2.69, 0.0], [-3.184, 1.538, 38.117]], "species": ["Mg", "Mg", "Mg", "Mg", "Mg", "La", "La", "La", "La", "La", "N", "N", "N", "N", "N", "N", "N", "N", "N", "Al", "Al", "Al", "Al", "Al", "Al", "Al", "Al", "Al", "N", "N", "N", "N", "N", "N", "N", "N", "N", "Al", "Al", "Al", "Al", "Al", "Al", "Al", "Al", "Al", "N", "N", "N", "N", "N", "N", "N", "N", "N", "Al", "Al", "Al", "Al", "Al", "Al", "Al", "Al", "Al", "N", "N", "N", "N", "N", "N", "N", "N", "N", "Al", "Al", "Al", "Al", "Al", "Al", "Al", "Al", "Al", "N", "N", "N", "N", "N", "N", "N", "N", "N", "Al", "Al", "Al", "Al", "Al", "Al", "Al", "Al", "Al", "N", "N", "N", "N", "N", "N", "N", "N", "N", "Al", "Al", "Al", "Al", "Al", "Al", "Al", "Al", "Al", "N", "N", "N", "N", "N", "N", "N", "N", "N", "Al", "Al", "Al", "Al", "Al", "Al", "Al", "Al", "Al", "N", "N", "N", "N", "N", "N", "N", "N", "N", "Al", "Al", "Al", "Al", "Al", "Al", "Al", "Al", "Al", "N", "N", "N", "N", "N", "N", "N", "N", "N", "Al", "Al", "Al", "Al", "Al", "Al", "Al", "Al", "Al", "Al", "N", "La", "La", "La", "La", "La", "Mg", "Mg", "Mg", "Mg", "Mg", "La", "La", "La", "La", "La", "Mg", "Mg", "Mg", "Mg", "Mg", "La", "La", "La", "La", "La"], "cartesian_positions_angstrom": [[-7.785, 3.731, -14.556], [-13.32, -1.588, -14.578], [-2.261, 3.814, -14.568], [-10.633, 1.188, -14.568], [-4.942, 1.194, -14.553], [-10.552, -1.502, -12.374], [-5.028, 3.875, -12.368], [-2.084, 1.106, -12.317], [-13.476, 1.096, -12.314], [-7.783, 1.046, -12.252], [-6.218, -0.023, -10.383], [-9.315, -0.02, -10.383], [-1.531, 2.631, -10.38], [-0.022, 5.319, -10.378], [-7.765, 2.608, -10.353], [-12.403, 0.024, -10.333], [-3.129, 0.029, -10.328], [-4.65, 2.758, -10.248], [-10.881, 2.758, -10.247], [-7.766, -0.965, -9.726], [-13.948, -0.947, -9.716], [-1.584, 4.435, -9.715], [-6.175, 1.781, -9.672], [-9.356, 1.784, -9.67], [-12.399, 1.826, -9.625], [-3.13, 1.829, -9.622], [-4.654, -0.83, -9.573], [-10.875, -0.829, -9.573], [-7.765, -0.908, -7.822], [-1.561, 4.472, -7.816], [-13.968, -0.908, -7.817], [-6.207, 1.784, -7.791], [-9.322, 1.785, -7.79], [-12.428, 1.795, -7.764], [-3.102, 1.796, -7.762], [-4.662, -0.881, -7.728], [-10.868, -0.881, -7.728], [-7.765, 2.685, -7.186], [-0.014, -0.002, -7.18], [-1.539, 2.688, -7.179], [-6.231, -0.0, -7.159], [-9.299, -0.0, -7.159], [-10.868, 2.688, -7.156], [-12.438, 0.0, -7.154], [-3.092, 0.0, -7.154], [-4.663, 2.688, -7.156], [-12.43, -0.001, -5.274], [-9.311, -0.001, -5.278], [-10.87, 2.687, -5.276], [-6.219, -0.001, -5.278], [-7.765, 2.69, -5.293], [-3.1, -0.001, -5.274], [-4.661, 2.687, -5.276], [-0.005, -0.0, -5.29], [-1.548, 2.69, -5.29], [-0.003, 1.79, -4.672], [-10.871, -0.896, -4.675], [-12.427, 1.794, -4.674], [-7.765, -0.901, -4.669], [-9.315, 1.793, -4.673], [-4.66, 4.483, -4.675], [-6.215, 1.793, -4.673], [-1.551, 4.48, -4.672], [-3.103, 1.794, -4.674], [0.0, 1.793, -2.781], [-10.871, -0.897, -2.781], [-12.424, 1.793, -2.781], [-7.765, -0.897, -2.781], [-9.318, 1.793, -2.781], [-4.659, 4.483, -2.781], [-6.212, 1.793, -2.781], [-1.553, 4.483, -2.781], [-3.106, 1.793, -2.781], [-12.424, 0.0, -2.193], [-9.318, 0.0, -2.193], [-10.871, 2.69, -2.193], [-6.212, 0.0, -2.193], [-7.765, 2.69, -2.193], [-3.106, 0.0, -2.193], [-4.659, 2.69, -2.193], [0.0, 0.0, -2.193], [-1.553, 2.69, -2.193], [-12.424, 0.0, -0.294], [-9.318, 0.0, -0.294], [-10.871, 2.69, -0.294], [-6.212, 0.0, -0.294], [-7.765, 2.69, -0.294], [-3.106, 0.0, -0.294], [-4.659, 2.69, -0.294], [0.0, 0.0, -0.294], [-1.553, 2.69, -0.294], [0.0, 1.793, 0.294], [-10.871, -0.897, 0.294], [-12.424, 1.793, 0.294], [-7.765, -0.897, 0.294], [-9.318, 1.793, 0.294], [-4.659, 4.483, 0.294], [-6.212, 1.793, 0.294], [-1.553, 4.483, 0.294], [-3.106, 1.793, 0.294], [0.0, 1.793, 2.193], [-10.871, -0.897, 2.193], [-12.424, 1.793, 2.193], [-7.765, -0.897, 2.193], [-9.318, 1.793, 2.193], [-4.659, 4.483, 2.193], [-6.212, 1.793, 2.193], [-1.553, 4.483, 2.193], [-3.106, 1.793, 2.193], [-12.424, 0.0, 2.781], [-9.318, 0.0, 2.781], [-10.871, 2.69, 2.781], [-6.212, 0.0, 2.781], [-7.765, 2.69, 2.781], [-3.106, 0.0, 2.781], [-4.659, 2.69, 2.781], [0.0, 0.0, 2.781], [-1.553, 2.69, 2.781], [-12.415, 0.001, 4.696], [-9.327, 0.002, 4.69], [-10.87, 2.697, 4.692], [-6.208, -0.005, 4.692], [-7.772, 2.687, 4.699], [-3.108, 0.003, 4.682], [-4.653, 2.691, 4.682], [0.004, -0.001, 4.71], [-1.557, 2.687, 4.693], [0.004, 1.806, 5.255], [-10.868, -0.899, 5.284], [-12.406, 1.791, 5.268], [-7.775, -0.889, 5.246], [-9.334, 1.789, 5.268], [-4.647, 4.477, 5.26], [-6.202, 1.796, 5.239], [-1.566, 4.483, 5.253], [-3.112, 1.787, 5.268], [-6.196, 1.8, 7.139], [-7.776, -0.88, 7.154], [-1.578, 4.484, 7.164], [-13.971, -0.873, 7.17], [-4.637, 4.472, 7.179], [-12.391, 1.793, 7.194], [-9.343, 1.786, 7.195], [-3.122, 1.781, 7.194], [-10.863, -0.899, 7.223], [-0.002, 5.376, 7.64], [-7.764, 2.688, 7.645], [-6.198, 0.001, 7.666], [-1.572, 2.69, 7.719], [-12.415, 0.003, 7.77], [-4.667, 2.69, 7.766], [-9.313, 0.002, 7.786], [-3.108, 0.003, 7.789], [-10.863, 2.705, 7.816], [-0.006, 5.359, 9.499], [-7.759, 2.678, 9.514], [-6.188, -0.009, 9.551], [-1.586, 2.675, 9.628], [-12.434, 0.002, 9.72], [-4.717, 2.69, 9.728], [-9.269, 0.001, 9.766], [-3.09, 0.008, 9.774], [-10.864, 2.734, 9.834], [-0.046, 1.737, 10.135], [-7.664, -0.965, 10.139], [-6.296, 1.738, 10.18], [-1.498, 4.452, 10.208], [-12.485, 1.814, 10.227], [-9.228, 1.838, 10.289], [-4.694, -0.866, 10.317], [-3.137, 1.85, 10.364], [-10.866, -0.794, 10.456], [-0.035, 0.033, 12.19], [-10.846, -0.533, 12.373], [-10.89, 2.552, 13.015], [-8.568, 0.05, 12.999], [-5.346, 2.755, 13.03], [-2.92, -0.093, 13.036], [-13.191, 0.01, 13.127], [-13.898, 2.704, 15.19], [-2.375, 2.615, 15.208], [-5.59, 0.03, 15.27], [-8.173, 2.718, 15.36], [-10.857, -0.147, 15.556], [-2.651, -0.045, 17.377], [-13.753, -0.011, 17.446], [-8.15, 0.018, 17.455], [-5.263, 2.703, 17.346], [-11.065, 2.564, 17.452], [-2.536, 2.642, 19.469], [-13.839, 2.693, 19.51], [-8.155, 2.714, 19.434], [-5.407, 0.0, 19.438], [-10.943, -0.116, 19.452], [-2.641, -0.04, 21.503], [-13.723, 0.003, 21.506], [-8.194, 0.022, 21.509], [-5.361, 2.681, 21.479], [-10.969, 2.598, 21.51]]}, "structure_relaxed_in_r2scan": {"lattice_angstrom": [[0.0, 5.38, 0.0], [-13.977, -2.69, 0.0], [-3.203, 1.552, 38.208]], "species": ["Mg", "Mg", "Mg", "Mg", "Mg", "La", "La", "La", "La", "La", "N", "N", "N", "N", "N", "N", "N", "N", "N", "Al", "Al", "Al", "Al", "Al", "Al", "Al", "Al", "Al", "N", "N", "N", "N", "N", "N", "N", "N", "N", "Al", "Al", "Al", "Al", "Al", "Al", "Al", "Al", "Al", "N", "N", "N", "N", "N", "N", "N", "N", "N", "Al", "Al", "Al", "Al", "Al", "Al", "Al", "Al", "Al", "N", "N", "N", "N", "N", "N", "N", "N", "N", "Al", "Al", "Al", "Al", "Al", "Al", "Al", "Al", "Al", "N", "N", "N", "N", "N", "N", "N", "N", "N", "Al", "Al", "Al", "Al", "Al", "Al", "Al", "Al", "Al", "N", "N", "N", "N", "N", "N", "N", "N", "N", "Al", "Al", "Al", "Al", "Al", "Al", "Al", "Al", "Al", "N", "N", "N", "N", "N", "N", "N", "N", "N", "Al", "Al", "Al", "Al", "Al", "Al", "Al", "Al", "Al", "N", "N", "N", "N", "N", "N", "N", "N", "N", "Al", "Al", "Al", "Al", "Al", "Al", "Al", "Al", "Al", "N", "N", "N", "N", "N", "N", "N", "N", "N", "Al", "Al", "Al", "Al", "Al", "Al", "Al", "Al", "Al", "Al", "N", "La", "La", "La", "La", "La", "Mg", "Mg", "Mg", "Mg", "Mg", "La", "La", "La", "La", "La", "Mg", "Mg", "Mg", "Mg", "Mg", "La", "La", "La", "La", "La"], "cartesian_positions_angstrom": [[-7.77, 3.805, -14.59], [-13.335, -1.568, -14.606], [-2.235, 3.84, -14.598], [-10.623, 1.172, -14.605], [-4.962, 1.182, -14.595], [-10.542, -1.501, -12.395], [-5.025, 3.889, -12.381], [-2.11, 1.122, -12.332], [-13.462, 1.108, -12.318], [-7.789, 1.096, -12.281], [-6.212, -0.02, -10.342], [-9.319, -0.016, -10.343], [-1.536, 2.629, -10.327], [-0.017, 5.317, -10.325], [-7.764, 2.607, -10.296], [-12.409, 0.034, -10.286], [-3.122, 0.038, -10.283], [-4.651, 2.764, -10.22], [-10.878, 2.764, -10.221], [-7.766, -0.959, -9.734], [-13.951, -0.945, -9.712], [-1.581, 4.437, -9.712], [-6.174, 1.782, -9.671], [-9.356, 1.785, -9.667], [-12.397, 1.831, -9.62], [-3.132, 1.833, -9.617], [-4.651, -0.828, -9.574], [-10.877, -0.828, -9.577], [-7.764, -0.905, -7.797], [-1.561, 4.473, -7.786], [-13.97, -0.908, -7.786], [-6.205, 1.786, -7.764], [-9.325, 1.786, -7.763], [-12.425, 1.798, -7.738], [-3.103, 1.799, -7.736], [-4.662, -0.879, -7.71], [-10.868, -0.878, -7.712], [-7.765, 2.687, -7.195], [-0.013, -0.002, -7.183], [-1.539, 2.689, -7.182], [-6.23, 0.001, -7.166], [-9.299, 0.0, -7.166], [-10.867, 2.692, -7.162], [-12.438, 0.002, -7.161], [-3.093, 0.003, -7.16], [-4.663, 2.691, -7.162], [-12.428, 0.0, -5.265], [-9.312, 0.001, -5.268], [-10.869, 2.689, -5.266], [-6.219, -0.0, -5.267], [-7.764, 2.691, -5.284], [-3.1, 0.001, -5.264], [-4.661, 2.689, -5.265], [-0.004, 0.001, -5.277], [-1.549, 2.69, -5.276], [-0.002, 1.792, -4.68], [-10.87, -0.895, -4.684], [-12.427, 1.795, -4.683], [-7.765, -0.9, -4.679], [-9.314, 1.794, -4.683], [-4.66, 4.485, -4.684], [-6.215, 1.794, -4.682], [-1.551, 4.481, -4.68], [-3.104, 1.795, -4.683], [0.0, 1.793, -2.781], [-10.871, -0.897, -2.781], [-12.424, 1.793, -2.781], [-7.765, -0.897, -2.781], [-9.318, 1.793, -2.781], [-4.659, 4.483, -2.781], [-6.212, 1.793, -2.781], [-1.553, 4.483, -2.781], [-3.106, 1.793, -2.781], [-12.424, 0.0, -2.193], [-9.318, 0.0, -2.193], [-10.871, 2.69, -2.193], [-6.212, 0.0, -2.193], [-7.765, 2.69, -2.193], [-3.106, 0.0, -2.193], [-4.659, 2.69, -2.193], [0.0, 0.0, -2.193], [-1.553, 2.69, -2.193], [-12.424, 0.0, -0.294], [-9.318, 0.0, -0.294], [-10.871, 2.69, -0.294], [-6.212, 0.0, -0.294], [-7.765, 2.69, -0.294], [-3.106, 0.0, -0.294], [-4.659, 2.69, -0.294], [0.0, 0.0, -0.294], [-1.553, 2.69, -0.294], [0.0, 1.793, 0.294], [-10.871, -0.897, 0.294], [-12.424, 1.793, 0.294], [-7.765, -0.897, 0.294], [-9.318, 1.793, 0.294], [-4.659, 4.483, 0.294], [-6.212, 1.793, 0.294], [-1.553, 4.483, 0.294], [-3.106, 1.793, 0.294], [0.0, 1.793, 2.193], [-10.871, -0.897, 2.193], [-12.424, 1.793, 2.193], [-7.765, -0.897, 2.193], [-9.318, 1.793, 2.193], [-4.659, 4.483, 2.193], [-6.212, 1.793, 2.193], [-1.553, 4.483, 2.193], [-3.106, 1.793, 2.193], [-12.424, 0.0, 2.781], [-9.318, 0.0, 2.781], [-10.871, 2.69, 2.781], [-6.212, 0.0, 2.781], [-7.765, 2.69, 2.781], [-3.106, 0.0, 2.781], [-4.659, 2.69, 2.781], [0.0, 0.0, 2.781], [-1.553, 2.69, 2.781], [-12.414, 0.001, 4.686], [-9.326, -0.0, 4.683], [-10.867, 2.696, 4.684], [-6.209, -0.006, 4.68], [-7.773, 2.685, 4.687], [-3.106, 0.004, 4.672], [-4.654, 2.69, 4.674], [0.004, -0.002, 4.695], [-1.556, 2.688, 4.678], [0.002, 1.806, 5.262], [-10.868, -0.9, 5.295], [-12.408, 1.792, 5.277], [-7.772, -0.893, 5.258], [-9.33, 1.787, 5.281], [-4.647, 4.479, 5.266], [-6.205, 1.793, 5.25], [-1.565, 4.481, 5.262], [-3.108, 1.79, 5.275], [-6.198, 1.792, 7.138], [-7.775, -0.894, 7.152], [-1.575, 4.483, 7.156], [-13.975, -0.872, 7.156], [-4.636, 4.478, 7.163], [-12.396, 1.792, 7.183], [-9.34, 1.784, 7.194], [-3.116, 1.788, 7.179], [-10.861, -0.901, 7.217], [-0.005, 5.383, 7.667], [-7.759, 2.678, 7.691], [-6.198, -0.011, 7.697], [-1.569, 2.691, 7.757], [-12.421, -0.001, 7.787], [-4.662, 2.695, 7.774], [-9.306, -0.004, 7.81], [-3.106, 0.01, 7.802], [-10.867, 2.699, 7.835], [-0.012, 5.379, 9.512], [-7.746, 2.654, 9.557], [-6.188, -0.032, 9.565], [-1.582, 2.688, 9.658], [-12.431, 0.004, 9.708], [-4.702, 2.698, 9.687], [-9.268, -0.012, 9.752], [-3.092, 0.024, 9.742], [-10.868, 2.716, 9.813], [-0.044, 1.747, 10.209], [-7.666, -0.986, 10.202], [-6.24, 1.713, 10.185], [-1.51, 4.474, 10.229], [-12.501, 1.816, 10.234], [-9.24, 1.821, 10.3], [-4.672, -0.87, 10.342], [-3.147, 1.858, 10.398], [-10.867, -0.809, 10.438], [-0.07, 0.017, 12.275], [-10.829, -0.568, 12.347], [-10.854, 2.568, 13.047], [-8.581, 0.103, 13.017], [-5.461, 2.884, 13.053], [-3.035, -0.074, 13.131], [-13.097, -0.005, 13.229], [-13.97, 2.705, 15.238], [-2.401, 2.645, 15.26], [-5.665, 0.108, 15.365], [-8.214, 2.8, 15.471], [-10.804, -0.121, 15.658], [-2.668, -0.015, 17.445], [-13.782, 0.015, 17.495], [-8.143, 0.062, 17.576], [-5.301, 2.756, 17.405], [-11.105, 2.624, 17.494], [-2.572, 2.672, 19.51], [-13.868, 2.717, 19.538], [-8.197, 2.749, 19.478], [-5.393, 0.052, 19.488], [-10.95, -0.061, 19.478], [-2.644, -0.014, 21.545], [-13.74, 0.024, 21.512], [-8.191, 0.046, 21.522], [-5.398, 2.72, 21.503], [-10.997, 2.655, 21.534]]}}, {"contact_face": "(110)", "contact_strains_percent": [4.1, -4.4], "area_angstrom2": 66.8, "formula": "Al72La16Mg14N72", "electron_barrier_eV": 2.51, "hole_barrier_eV": 3.1, "interface_energy_J_per_m2": 1.33, "rough_electron_barrier_at_the_opposite_face_eV": 2.2, "k_mesh": [6, 2, 1], "largest_force_eV_per_angstrom": 0.165, "relaxation_settled": true, "thickest_mixed_layer_angstrom": 0.0, "contact_atoms": 30, "contact_atoms_over_3.6_angstrom_from_the_semiconductors": 18, "structure_from_the_learned_potential": {"lattice_angstrom": [[0.0, 5.38, 0.0], [-12.424, 0.0, 0.0], [-2.062, -0.909, 36.418]], "species": ["Mg", "Mg", "La", "La", "La", "Mg", "La", "Mg", "La", "La", "Mg", "Mg", "N", "N", "N", "N", "N", "N", "N", "N", "Al", "Al", "Al", "Al", "Al", "Al", "Al", "Al", "N", "N", "N", "N", "N", "N", "N", "N", "Al", "Al", "Al", "Al", "Al", "Al", "Al", "Al", "N", "N", "N", "N", "N", "N", "N", "N", "Al", "Al", "Al", "Al", "Al", "Al", "Al", "Al", "N", "N", "N", "N", "N", "N", "N", "N", "Al", "Al", "Al", "Al", "Al", "Al", "Al", "Al", "N", "N", "N", "N", "N", "N", "N", "N", "Al", "Al", "Al", "Al", "Al", "Al", "Al", "Al", "N", "N", "N", "N", "N", "N", "N", "N", "Al", "Al", "Al", "Al", "Al", "Al", "Al", "Al", "N", "N", "N", "N", "N", "N", "N", "N", "Al", "Al", "Al", "Al", "Al", "Al", "Al", "Al", "N", "N", "N", "N", "N", "N", "N", "N", "Al", "Al", "Al", "Al", "Al", "Al", "Al", "Al", "N", "N", "N", "N", "N", "N", "N", "N", "Al", "Al", "Al", "Al", "Al", "Al", "Al", "Al", "La", "Mg", "Mg", "La", "La", "La", "Mg", "Mg", "Mg", "La", "La", "La", "Mg", "Mg", "Mg", "La", "La", "La"], "cartesian_positions_angstrom": [[-0.465, 0.96, -15.331], [-8.848, 0.958, -15.332], [-2.514, 3.651, -15.043], [-6.776, 3.648, -15.082], [-10.875, 3.659, -15.08], [-4.63, 0.971, -15.107], [-10.86, 0.914, -12.438], [-4.648, 3.515, -12.334], [-6.909, 0.998, -12.374], [-2.373, 0.993, -12.362], [-8.991, 3.629, -11.945], [-0.296, 3.624, -11.924], [-0.014, 5.304, -10.426], [-9.305, 5.306, -10.428], [-10.874, 2.6, -10.378], [-1.539, 2.673, -10.326], [-7.778, 2.676, -10.331], [-4.66, 2.766, -10.308], [-3.093, 0.072, -10.234], [-6.225, 0.074, -10.236], [-10.869, 4.406, -9.708], [-9.294, 1.727, -9.687], [-0.023, 1.724, -9.682], [-4.66, 4.565, -9.652], [-1.594, 4.474, -9.647], [-7.725, 4.477, -9.65], [-3.137, 1.873, -9.601], [-6.183, 1.875, -9.602], [-10.87, 4.459, -7.832], [-9.317, 1.764, -7.812], [-0.0, 1.763, -7.808], [-1.548, 4.478, -7.778], [-7.77, 4.478, -7.781], [-4.659, 4.504, -7.764], [-3.111, 1.822, -7.744], [-6.208, 1.823, -7.745], [-10.871, 2.665, -7.192], [-9.325, 5.361, -7.174], [-12.417, 5.36, -7.172], [-3.104, 0.012, -7.163], [-6.215, 0.013, -7.163], [-1.541, 2.687, -7.158], [-7.778, 2.688, -7.16], [-4.66, 2.722, -7.132], [-9.324, -0.006, -5.29], [-10.871, 2.684, -5.302], [-6.217, 5.383, -5.278], [-7.775, 2.688, -5.279], [-3.101, 5.382, -5.278], [-4.659, 2.697, -5.26], [0.006, -0.006, -5.289], [-1.543, 2.688, -5.278], [-10.871, 4.474, -4.673], [0.004, 1.788, -4.674], [-7.767, 4.482, -4.673], [-9.322, 1.788, -4.674], [-4.659, 4.492, -4.668], [-6.216, 1.796, -4.67], [-1.551, 4.482, -4.672], [-3.103, 1.796, -4.67], [-10.871, 4.483, -2.781], [0.0, 1.793, -2.781], [-7.765, 4.483, -2.781], [-9.318, 1.793, -2.781], [-4.659, 4.483, -2.781], [-6.212, 1.793, -2.781], [-1.553, 4.483, -2.781], [-3.106, 1.793, -2.781], [-9.318, 0.0, -2.193], [-10.871, 2.69, -2.193], [-6.212, 5.38, -2.193], [-7.765, 2.69, -2.193], [-3.106, 5.38, -2.193], [-4.659, 2.69, -2.193], [0.0, 0.0, -2.193], [-1.553, 2.69, -2.193], [-9.318, 0.0, -0.294], [-10.871, 2.69, -0.294], [-6.212, 5.38, -0.294], [-7.765, 2.69, -0.294], [-3.106, 5.38, -0.294], [-4.659, 2.69, -0.294], [0.0, 0.0, -0.294], [-1.553, 2.69, -0.294], [-10.871, 4.483, 0.294], [0.0, 1.793, 0.294], [-7.765, 4.483, 0.294], [-9.318, 1.793, 0.294], [-4.659, 4.483, 0.294], [-6.212, 1.793, 0.294], [-1.553, 4.483, 0.294], [-3.106, 1.793, 0.294], [-10.871, 4.483, 2.193], [0.0, 1.793, 2.193], [-7.765, 4.483, 2.193], [-9.318, 1.793, 2.193], [-4.659, 4.483, 2.193], [-6.212, 1.793, 2.193], [-1.553, 4.483, 2.193], [-3.106, 1.793, 2.193], [-9.318, 0.0, 2.781], [-10.871, 2.69, 2.781], [-6.212, 5.38, 2.781], [-7.765, 2.69, 2.781], [-3.106, 5.38, 2.781], [-4.659, 2.69, 2.781], [0.0, 0.0, 2.781], [-1.553, 2.69, 2.781], [-9.328, 0.005, 4.692], [-10.871, 2.698, 4.704], [-6.21, 5.368, 4.708], [-7.782, 2.689, 4.686], [-3.108, 5.368, 4.708], [-4.659, 2.698, 4.707], [0.01, 0.005, 4.692], [-1.536, 2.69, 4.687], [-10.871, 4.486, 5.288], [0.016, 1.789, 5.277], [-7.791, 4.482, 5.246], [-9.334, 1.789, 5.277], [-4.659, 4.485, 5.269], [-6.232, 1.796, 5.215], [-1.526, 4.482, 5.247], [-3.085, 1.797, 5.216], [-3.074, 1.799, 7.107], [-6.241, 1.799, 7.106], [-1.516, 4.489, 7.157], [-7.801, 4.488, 7.155], [-4.659, 4.483, 7.312], [-12.408, 1.786, 7.206], [-9.332, 1.785, 7.206], [-10.87, 4.488, 7.227], [-1.538, 2.702, 7.716], [-7.779, 2.701, 7.714], [-3.012, 5.426, 7.674], [-4.658, 2.579, 7.641], [-6.306, 5.427, 7.674], [-10.871, 2.701, 7.793], [0.01, -0.0, 7.806], [-9.327, -0.001, 7.804], [-1.579, 2.7, 9.59], [-7.739, 2.697, 9.587], [-4.66, 2.623, 9.55], [-3.124, 5.398, 9.612], [-6.196, 5.398, 9.613], [-10.872, 2.727, 9.733], [-0.05, 0.001, 9.758], [-9.267, -0.001, 9.756], [-4.66, 4.437, 9.454], [-0.05, 1.839, 10.255], [-9.27, 1.837, 10.25], [-1.65, 4.434, 10.312], [-7.67, 4.43, 10.307], [-3.098, 1.814, 10.282], [-6.222, 1.813, 10.283], [-10.871, 4.539, 10.392], [-10.859, 2.485, 12.971], [-6.886, 2.86, 12.981], [-2.414, 2.854, 12.968], [-4.658, 0.093, 12.567], [-8.873, 0.197, 12.966], [-0.424, 0.194, 12.975], [-10.825, 0.095, 15.701], [-2.682, 0.13, 15.502], [-6.629, 0.122, 15.514], [-4.658, 2.805, 15.807], [-0.562, 2.832, 15.947], [-8.722, 2.819, 15.991], [-6.646, 2.737, 18.702], [-10.865, 2.735, 18.65], [-2.621, 2.739, 18.654], [-8.709, 0.045, 18.455], [-0.553, 0.045, 18.362], [-4.658, 0.058, 18.415]]}, "structure_relaxed_in_r2scan": {"lattice_angstrom": [[0.0, 5.38, 0.0], [-12.424, 0.0, 0.0], [-2.08, -0.518, 36.538]], "species": ["Mg", "Mg", "La", "La", "La", "Mg", "La", "Mg", "La", "La", "Mg", "Mg", "N", "N", "N", "N", "N", "N", "N", "N", "Al", "Al", "Al", "Al", "Al", "Al", "Al", "Al", "N", "N", "N", "N", "N", "N", "N", "N", "Al", "Al", "Al", "Al", "Al", "Al", "Al", "Al", "N", "N", "N", "N", "N", "N", "N", "N", "Al", "Al", "Al", "Al", "Al", "Al", "Al", "Al", "N", "N", "N", "N", "N", "N", "N", "N", "Al", "Al", "Al", "Al", "Al", "Al", "Al", "Al", "N", "N", "N", "N", "N", "N", "N", "N", "Al", "Al", "Al", "Al", "Al", "Al", "Al", "Al", "N", "N", "N", "N", "N", "N", "N", "N", "Al", "Al", "Al", "Al", "Al", "Al", "Al", "Al", "N", "N", "N", "N", "N", "N", "N", "N", "Al", "Al", "Al", "Al", "Al", "Al", "Al", "Al", "N", "N", "N", "N", "N", "N", "N", "N", "Al", "Al", "Al", "Al", "Al", "Al", "Al", "Al", "N", "N", "N", "N", "N", "N", "N", "N", "Al", "Al", "Al", "Al", "Al", "Al", "Al", "Al", "La", "Mg", "Mg", "La", "La", "La", "Mg", "Mg", "Mg", "La", "La", "La", "Mg", "Mg", "Mg", "La", "La", "La"], "cartesian_positions_angstrom": [[-0.455, 0.972, -15.316], [-8.849, 0.967, -15.36], [-2.488, 3.663, -15.007], [-6.781, 3.651, -15.064], [-10.865, 3.668, -14.986], [-4.626, 0.969, -15.117], [-10.86, 0.918, -12.441], [-4.646, 3.5, -12.306], [-6.906, 0.977, -12.379], [-2.376, 0.97, -12.359], [-8.974, 3.62, -11.952], [-0.314, 3.614, -11.935], [-0.008, 5.297, -10.379], [-9.309, 5.3, -10.38], [-10.874, 2.586, -10.321], [-1.532, 2.675, -10.292], [-7.785, 2.68, -10.299], [-4.659, 2.777, -10.266], [-3.089, 0.083, -10.202], [-6.227, 0.085, -10.21], [-10.869, 4.397, -9.708], [-9.298, 1.722, -9.683], [-0.018, 1.717, -9.678], [-4.659, 4.575, -9.657], [-1.589, 4.475, -9.649], [-7.728, 4.48, -9.653], [-3.132, 1.883, -9.603], [-6.188, 1.884, -9.607], [-10.87, 4.457, -7.801], [-9.315, 1.763, -7.78], [-0.002, 1.761, -7.776], [-1.549, 4.478, -7.755], [-7.768, 4.48, -7.758], [-4.659, 4.511, -7.743], [-3.11, 1.826, -7.722], [-6.209, 1.826, -7.724], [-10.87, 2.663, -7.197], [-9.324, 5.359, -7.177], [-12.416, 5.358, -7.175], [-3.103, 0.017, -7.172], [-6.214, 0.017, -7.172], [-1.54, 2.688, -7.164], [-7.777, 2.689, -7.166], [-4.66, 2.726, -7.144], [-9.324, -0.006, -5.278], [-10.87, 2.683, -5.29], [-6.217, 5.385, -5.269], [-7.774, 2.69, -5.269], [-3.101, 5.384, -5.269], [-4.659, 2.699, -5.253], [0.007, -0.007, -5.276], [-1.544, 2.689, -5.268], [-10.87, 4.473, -4.681], [0.004, 1.788, -4.682], [-7.767, 4.483, -4.681], [-9.321, 1.788, -4.682], [-4.659, 4.493, -4.678], [-6.214, 1.798, -4.679], [-1.551, 4.483, -4.68], [-3.103, 1.797, -4.679], [-10.871, 4.483, -2.781], [0.0, 1.793, -2.781], [-7.765, 4.483, -2.781], [-9.318, 1.793, -2.781], [-4.659, 4.483, -2.781], [-6.212, 1.793, -2.781], [-1.553, 4.483, -2.781], [-3.106, 1.793, -2.781], [-9.318, 0.0, -2.193], [-10.871, 2.69, -2.193], [-6.212, 5.38, -2.193], [-7.765, 2.69, -2.193], [-3.106, 5.38, -2.193], [-4.659, 2.69, -2.193], [0.0, 0.0, -2.193], [-1.553, 2.69, -2.193], [-9.318, 0.0, -0.294], [-10.871, 2.69, -0.294], [-6.212, 5.38, -0.294], [-7.765, 2.69, -0.294], [-3.106, 5.38, -0.294], [-4.659, 2.69, -0.294], [0.0, 0.0, -0.294], [-1.553, 2.69, -0.294], [-10.871, 4.483, 0.294], [0.0, 1.793, 0.294], [-7.765, 4.483, 0.294], [-9.318, 1.793, 0.294], [-4.659, 4.483, 0.294], [-6.212, 1.793, 0.294], [-1.553, 4.483, 0.294], [-3.106, 1.793, 0.294], [-10.871, 4.483, 2.193], [0.0, 1.793, 2.193], [-7.765, 4.483, 2.193], [-9.318, 1.793, 2.193], [-4.659, 4.483, 2.193], [-6.212, 1.793, 2.193], [-1.553, 4.483, 2.193], [-3.106, 1.793, 2.193], [-9.318, 0.0, 2.781], [-10.871, 2.69, 2.781], [-6.212, 5.38, 2.781], [-7.765, 2.69, 2.781], [-3.106, 5.38, 2.781], [-4.659, 2.69, 2.781], [0.0, 0.0, 2.781], [-1.553, 2.69, 2.781], [-9.324, 0.005, 4.686], [-10.871, 2.699, 4.69], [-6.214, 5.374, 4.671], [-7.773, 2.69, 4.682], [-3.103, 5.374, 4.671], [-4.659, 2.685, 4.667], [0.006, 0.005, 4.686], [-1.544, 2.689, 4.682], [-10.871, 4.489, 5.3], [0.009, 1.795, 5.289], [-7.772, 4.486, 5.27], [-9.327, 1.795, 5.289], [-4.659, 4.477, 5.253], [-6.215, 1.789, 5.251], [-1.546, 4.486, 5.27], [-3.103, 1.79, 5.251], [-3.102, 1.782, 7.136], [-6.216, 1.782, 7.136], [-1.545, 4.491, 7.167], [-7.772, 4.491, 7.167], [-4.659, 4.466, 7.137], [-12.412, 1.8, 7.197], [-9.33, 1.8, 7.197], [-10.87, 4.498, 7.219], [-1.562, 2.692, 7.742], [-7.756, 2.692, 7.741], [-3.114, 5.374, 7.729], [-4.659, 2.663, 7.718], [-6.204, 5.374, 7.729], [-10.871, 2.709, 7.824], [-0.01, 0.01, 7.811], [-9.307, 0.009, 7.811], [-1.581, 2.694, 9.62], [-7.736, 2.693, 9.619], [-4.659, 2.614, 9.604], [-3.143, 5.352, 9.626], [-6.175, 5.352, 9.627], [-10.871, 2.743, 9.754], [-0.046, 0.023, 9.738], [-9.271, 0.023, 9.738], [-4.658, 4.372, 10.172], [-0.045, 1.849, 10.298], [-9.272, 1.849, 10.296], [-1.623, 4.454, 10.288], [-7.695, 4.453, 10.288], [-3.097, 1.756, 10.28], [-6.222, 1.756, 10.281], [-10.87, 4.581, 10.41], [-10.865, 2.619, 12.984], [-6.861, 3.042, 12.879], [-2.461, 3.042, 12.87], [-4.658, 0.451, 13.036], [-8.841, 0.321, 13.115], [-0.472, 0.321, 13.117], [-10.848, 0.524, 15.929], [-2.662, 0.579, 15.782], [-6.664, 0.576, 15.789], [-4.66, 3.252, 15.888], [-0.662, 3.281, 15.931], [-8.64, 3.275, 15.99], [-6.655, 3.152, 18.819], [-10.894, 3.144, 18.717], [-2.619, 3.148, 18.773], [-8.701, 0.453, 18.596], [-0.591, 0.454, 18.518], [-4.668, 0.47, 18.587]]}}, {"contact_face": "(111)", "contact_strains_percent": [-4.4, -4.4], "area_angstrom2": 25.1, "formula": "Al27La5Mg8N27", "electron_barrier_eV": 2.64, "hole_barrier_eV": 2.97, "interface_energy_J_per_m2": 1.28, "rough_electron_barrier_at_the_opposite_face_eV": 1.44, "k_mesh": [6, 6, 1], "largest_force_eV_per_angstrom": 0.103, "relaxation_settled": true, "thickest_mixed_layer_angstrom": 0.0, "contact_atoms": 13, "contact_atoms_over_3.6_angstrom_from_the_semiconductors": 8, "structure_from_the_learned_potential": {"lattice_angstrom": [[0.0, 5.38, 0.0], [-4.659, -2.69, 0.0], [-1.53, -0.898, 36.522]], "species": ["Mg", "La", "Mg", "Mg", "N", "N", "N", "Al", "Al", "Al", "N", "N", "N", "Al", "Al", "Al", "N", "N", "N", "Al", "Al", "Al", "N", "N", "N", "Al", "Al", "Al", "N", "N", "N", "Al", "Al", "Al", "N", "N", "N", "Al", "Al", "Al", "N", "N", "N", "Al", "Al", "Al", "N", "N", "N", "Al", "Al", "Al", "N", "N", "N", "Al", "Al", "Al", "Mg", "Mg", "La", "Mg", "La", "Mg", "La", "Mg", "La"], "cartesian_positions_angstrom": [[-4.661, 0.892, -14.546], [-3.107, -1.795, -13.073], [-1.553, 0.898, -11.931], [-4.657, 0.896, -11.694], [-3.113, 0.032, -10.369], [-0.026, 5.355, -10.368], [-1.521, 2.677, -10.37], [-3.087, 1.835, -9.656], [-1.6, -0.904, -9.657], [-4.63, -0.936, -9.657], [-1.561, -0.9, -7.798], [-4.653, -0.904, -7.798], [-3.103, 1.801, -7.798], [-3.108, 0.003, -7.16], [-1.549, 2.688, -7.159], [-0.003, 5.376, -7.16], [-3.107, 0.001, -5.288], [-0.002, -0.002, -5.288], [-1.551, 2.689, -5.288], [0.0, 1.792, -4.664], [-1.554, 4.482, -4.664], [-3.106, 1.794, -4.664], [0.0, 1.793, -2.781], [-1.553, 4.483, -2.781], [-3.106, 1.793, -2.781], [-3.106, 0.0, -2.193], [0.0, 0.0, -2.193], [-1.553, 2.69, -2.193], [-3.106, 0.0, -0.294], [0.0, 0.0, -0.294], [-1.553, 2.69, -0.294], [0.0, 1.793, 0.294], [-1.553, 4.483, 0.294], [-3.106, 1.793, 0.294], [0.0, 1.793, 2.193], [-1.553, 4.483, 2.193], [-3.106, 1.793, 2.193], [-3.106, 0.0, 2.781], [0.0, 0.0, 2.781], [-1.553, 2.69, 2.781], [-3.106, 0.0, 4.692], [0.0, -0.0, 4.692], [-1.552, 2.69, 4.689], [-0.002, 1.794, 5.261], [-1.553, 4.482, 5.26], [-3.104, 1.794, 5.26], [-3.103, 1.795, 7.178], [-4.66, -0.894, 7.178], [-1.552, 4.481, 7.178], [-3.105, 0.002, 7.727], [-4.659, 2.691, 7.732], [-1.553, 2.691, 7.747], [-3.108, 0.0, 9.65], [-0.002, 5.379, 9.65], [-1.555, 2.691, 9.682], [-4.637, -0.902, 10.252], [-3.124, 1.775, 10.257], [-1.564, -0.871, 10.258], [-1.55, 2.686, 12.426], [-4.657, 2.686, 12.605], [-3.101, -0.006, 13.581], [-1.544, 2.678, 15.347], [-4.65, 2.68, 16.362], [-3.093, -0.01, 17.28], [-1.538, 2.682, 18.658], [-4.642, 2.681, 19.975], [-3.088, -0.006, 20.972]]}, "structure_relaxed_in_r2scan": {"lattice_angstrom": [[0.0, 5.38, 0.0], [-4.659, -2.69, 0.0], [-1.537, -0.897, 36.589]], "species": ["Mg", "La", "Mg", "Mg", "N", "N", "N", "Al", "Al", "Al", "N", "N", "N", "Al", "Al", "Al", "N", "N", "N", "Al", "Al", "Al", "N", "N", "N", "Al", "Al", "Al", "N", "N", "N", "Al", "Al", "Al", "N", "N", "N", "Al", "Al", "Al", "N", "N", "N", "Al", "Al", "Al", "N", "N", "N", "Al", "Al", "Al", "N", "N", "N", "Al", "Al", "Al", "Mg", "Mg", "La", "Mg", "La", "Mg", "La", "Mg", "La"], "cartesian_positions_angstrom": [[-4.657, 0.893, -14.529], [-3.106, -1.797, -13.093], [-1.553, 0.894, -12.023], [-4.658, 0.896, -11.733], [-3.118, 0.031, -10.303], [-0.021, 5.353, -10.304], [-1.52, 2.684, -10.304], [-3.086, 1.831, -9.663], [-1.596, -0.899, -9.663], [-4.636, -0.933, -9.663], [-1.559, -0.897, -7.766], [-4.656, -0.902, -7.766], [-3.104, 1.798, -7.767], [-3.108, 0.003, -7.174], [-1.55, 2.69, -7.174], [-0.002, 5.377, -7.174], [-3.106, 0.001, -5.276], [-0.001, -0.001, -5.276], [-1.552, 2.69, -5.276], [0.0, 1.793, -4.678], [-1.553, 4.483, -4.678], [-3.106, 1.794, -4.678], [0.0, 1.793, -2.781], [-1.553, 4.483, -2.781], [-3.106, 1.793, -2.781], [-3.106, 0.0, -2.193], [0.0, 0.0, -2.193], [-1.553, 2.69, -2.193], [-3.106, 0.0, -0.294], [0.0, 0.0, -0.294], [-1.553, 2.69, -0.294], [0.0, 1.793, 0.294], [-1.553, 4.483, 0.294], [-3.106, 1.793, 0.294], [0.0, 1.793, 2.193], [-1.553, 4.483, 2.193], [-3.106, 1.793, 2.193], [-3.106, 0.0, 2.781], [0.0, 0.0, 2.781], [-1.553, 2.69, 2.781], [-3.106, -0.001, 4.679], [-0.0, -0.0, 4.676], [-1.553, 2.689, 4.673], [-0.003, 1.793, 5.272], [-1.552, 4.48, 5.272], [-3.105, 1.795, 5.272], [-3.103, 1.797, 7.168], [-4.666, -0.898, 7.168], [-1.55, 4.477, 7.168], [-3.107, -0.002, 7.746], [-4.659, 2.688, 7.766], [-1.554, 2.689, 7.784], [-3.106, -0.002, 9.631], [0.001, 5.379, 9.665], [-1.554, 2.689, 9.7], [-4.625, -0.897, 10.292], [-3.123, 1.76, 10.296], [-1.571, -0.867, 10.296], [-1.554, 2.684, 12.494], [-4.658, 2.688, 12.699], [-3.103, -0.002, 13.733], [-1.534, 2.707, 15.416], [-4.641, 2.702, 16.462], [-3.093, -0.002, 17.394], [-1.534, 2.693, 18.766], [-4.645, 2.684, 20.032], [-3.09, -0.004, 21.016]]}}], "notes_on_the_results": {"notes": ["the search could add or remove atoms at the chemical potentials given, as if from a reservoir, and the interface energy includes what that gained; had the two crystals been their only source, with pure elements left over, the same cells would give 1.38 J/m², or less if those elements reacted in turn"]}, "run_times": ["structure search with the learned potential PET-MAD, 3 runs (67 to 199 atoms): 258 to 580 s each on 16 vCPUs (Intel Xeon).", "r²SCAN relaxation in our DFT code, 3 runs (67 to 199 atoms): 51 to 478 s each on 16 vCPUs (AMD EPYC).", "r²SCAN single point in our DFT code (199 atoms): 504 s on 16 vCPUs (AMD EPYC).", "r²SCAN single point in our DFT code, 2 runs (67 to 174 atoms): 50 to 138 s each on 16 vCPUs (Intel Xeon)."]}